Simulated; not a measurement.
{"formula": "CuScO2", "space_group": "P6_3/mmc", "property": "point defect", "of": {"defect": "interstitial H"}, "method": {"name": "DD-RSH-CAM supercell at one k-point, with the atoms held where r²SCAN left them after a search in PBEsol, and corrected for its size", "program": "VASP 6.6.1, with our DFT code for the band gap and the permittivities, and pydefect 0.10.1 for the correction", "known_error": "Hydrogen's levels were 0.13 eV from measured ones on average in eight semiconductors, though in wide gaps it came out deep where a shallow state is also seen."}, "notes": ["Charges from +1 to −1 were calculated, in a supercell of 72 atoms whose images lie 9.6 Å apart. There, at one mean-value k-point, away from Γ, VASP relaxed eleven defect structures with PBEsol, and then, with r²SCAN, the best at each charge that the defect held. A relaxation stops, often at its first step in the second functional, once it is predicted to gain under 4 meV more in the first or 8 meV in the second, and that gain is counted. One that runs out of steps may have up to 50 meV left. The size correction (after Kumagai and Oba) uses a static permittivity of 8.0 to 14.7 by axis.", "Only its likeliest places were calculated, so a lower one may have been missed. Only the nearest neighbours are listed, so longer bonds may be left out.", "The remaining notes are on the crystal's structure and ground state.", "r²SCAN binds monovalent Cu in oxides too weakly against divalent Cu and the metal, by about 0.1 eV for each Cu atom in our test against measurement. So it makes Cu₂O unstable against CuO and Cu, though the real one is stable.", "r²SCAN puts Cu's and Ag's filled d levels too high, so such a compound's gap is typically 0.8 to 1.5 eV too narrow, and can close."], "structure": {"cell": {"a": 3.216, "c": 11.351}, "sites": [["Cu", "2c", "1/3", "2/3", 0.25], ["Sc", "2a", 0, 0, 0], ["O", "4f", "1/3", "2/3", 0.0895]], "relaxed_in": "r²SCAN", "starting_structure": "a measured one from the Crystallography Open Database"}, "values": {"host_band_gap_eV": 4.68, "stable_charges": [1, 0, -1], "transition_levels": [{"charges": "+1/0", "above_valence_band_eV": 1.87, "below_conduction_band_eV": 2.8}, {"charges": "0/-1", "above_valence_band_eV": 3.0, "below_conduction_band_eV": 1.67}]}, "ground_state": {"method": "r²SCAN", "program": "our DFT code", "energy_above_hull_meV_per_atom": 12, "magnetic_order": "none"}, "notes_on_the_results": {"notes": ["VASP then ran DD-RSH-CAM on three of the defect's structures and on the perfect cell, with the atoms held. Those are the states that were stable in r²SCAN or might become so, and the hybrid hasn't tested any other charge. The valence-band top is the perfect cell's highest level, moved by r²SCAN's step from its k-point to the true top, and the gap of 4.7 eV is DD-RSH-CAM's by our DFT code. DD-RSH-CAM's share of exact exchange falls from 100% at short range to 18% at long range, which is the inverse of the crystal's electronic permittivity, and is half way between at 0.3 Å. In our tests DD-RSH-CAM gives Cu₂O its measured gap, but makes those of CuCl, CuBr and CuI 0.5 to 0.8 eV too wide.", "As the Fermi level rises through the gap, the defect's charge goes from +1 to 0, then −1. (+1/0) lies 1.87 eV above the valence-band top and 2.80 eV below the conduction-band bottom. (0/−1) lies 3.00 eV above the valence-band top and 1.67 eV below the conduction-band bottom.", "Counting from the valence-band top, the study from r²SCAN's energies, in HSE06's gap of 3.7 eV, has (+1/0) at 1.24 eV; (0/−1) at 2.08 eV. That puts (+1/0) 2.43 eV and (0/−1) 1.59 eV below HSE06's conduction-band bottom.", "At a charge of +1, it has 1 O at 0.99 Å. At a charge of 0, with one unpaired electron and 70% of the atoms' spin on three Cu, it has 3 Cu at 1.73 Å. At a charge of −1, it has 3 Cu at 1.74 Å and 1 Sc at 2.28 Å."]}, "run_times": {"this_property": ["Our DFT code, r²SCAN DFPT permittivity and Born charges with their ground state (8 atoms, 243 k-points, further k-points of its own for the field's response): 7 s on 16 vCPUs (AMD EPYC).", "Our DFT code, RPA@r²SCAN dielectric matrix at one q-point with its ground state (8 atoms, 9 k-points, 913 empty bands, 150 eV screening cutoff): 10 s on 16 vCPUs (AMD EPYC).", "Our DFT code, DD-RSH-CAM single point (8 atoms, 98 k-points): 22 s on 16 vCPUs (AMD EPYC).", "Our DFT code, DD-RSH-CAM's screened stand-in single point with band energies (8 atoms, 98 k-points, bands at 4 k-points): 32 s on 16 vCPUs (AMD EPYC).", "Our DFT code, r²SCAN single point (8 atoms, 98 k-points): 5 s on 4 vCPUs (AMD EPYC).", "Our DFT code, HSE06 single point with band energies (8 atoms, 98 k-points, bands at 4 k-points): 30 s on 16 vCPUs (AMD EPYC).", "Our DFT code, r²SCAN single point with band energies (8 atoms, 243 k-points, bands at 4 k-points): 5 s on 4 vCPUs (AMD EPYC).", "Our DFT code, r²SCAN DFPT Γ-point phonons, permittivity and Born charges with their ground state (8 atoms, 243 k-points, further k-points of its own for the field's response): 18 s on 16 vCPUs (AMD EPYC).", "pydefect, finite-size charge corrections, 13 runs: 2 to 4 s each on 4 vCPUs, summing to 34 s.", "Its runs, timed or not, include those on the perfect crystal, and the semilocal search for the defect's structures."]}}